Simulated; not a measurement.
{"formula": "CsNaZnBr4", "space_group": "P2_1/m", "property": "spin–orbit splittings at the band edges", "method": {"name": "r²SCAN with spin–orbit coupling", "program": "dft", "known_error": "In our tests on 11 semiconductors with no atom heavier than tellurium, r²SCAN's split-off energies were typically 5% under the measured ones (in Carrier and Wei, arXiv:cond-mat/0403409), while its gaps are usually too narrow, and its spin splittings have had only one test against measurement (Sakano et al., arXiv:1205.3005)."}, "notes": ["The bands, and so the gap, were made self-consistent with spin–orbit coupling, with no atom moved.", "The crystal has an inversion, which with time reversal keeps every level twofold, so no band's spins are split.", "The remaining notes are on the crystal's structure and ground state.", "The gap of a halide in r²SCAN+rVV10 is typically 25 to 35% too narrow, by our tests."], "values": {"r²SCAN_gap_without_the_coupling_eV": 4.36, "r²SCAN_gap_with_the_coupling_eV": 4.27, "valence_top_at": "Γ", "conduction_bottom_at": "Γ", "valence_spin_splitting_meV": 0, "valence_spin_splitting_coefficient_α_eV_Å": 0, "conduction_spin_splitting_meV": 0, "conduction_spin_splitting_coefficient_α_eV_Å": 0}, "structure": {"cell": {"a": 6.749, "b": 7.41, "c": 9.635, "beta": 109.84}, "sites": [["Cs", "2e", 0.249, 0.25, 0.4362], ["Na", "2e", 0.2875, 0.25, 0.9531], ["Zn", "2e", 0.7039, 0.25, 0.822], ["Br", "2e", 0.8745, 0.25, 0.6396], ["Br", "2e", 0.9473, 0.25, 0.0663], ["Br", "4f", 0.4677, -0.0048, 0.7839]], "relaxed_in": "r²SCAN+rVV10", "starting_structure": "a calculated one from the Alexandria database"}, "ground_state": {"method": "r²SCAN+rVV10", "program": "dft", "energy_above_hull_meV_per_atom": 15, "magnetic_order": "none"}, "notes_on_the_results": {"notes": ["Without the coupling, neither edge is a threefold level that lies clear of the other bands, so no split-off energy is given."]}, "run_times": {"this_property": ["r²SCAN single point (14 atoms, 24 k-points): 10 s on 4 vCPUs (Intel Xeon).", "r²SCAN single point (14 atoms, 90 k-points): 7 s on 16 vCPUs (Intel Xeon).", "r²SCAN single point with band energies (14 atoms, 24 k-points, bands at 73 k-points): 16 s on 16 vCPUs (Intel Xeon).", "r²SCAN single point with band energies (14 atoms, 24 k-points, bands at 5 k-points): 10 s on 4 vCPUs (Intel Xeon).", "r²SCAN+SOC single point with band energies (14 atoms, 24 k-points, with a search for the band edges over many further k-points): 11 s on 16 vCPUs (Intel Xeon).", "Together these used 10 vCPU-minutes."]}}